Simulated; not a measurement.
{"formula": "KNa2BO3", "space_group": "Pmmn", "property": "point defect", "of": {"defect": "Mg on Na's site"}, "method": {"name": "HSE06 supercell at one k-point, with the atoms held where r²SCAN left them after a search in PBEsol, and corrected for its size", "program": "VASP 6.6.1, with our DFT code for the band gap and the permittivities, and pydefect 0.10.1 for the correction", "known_error": "Twenty donors' levels were 0.13 eV from measured ones on average, but the eight deeper than 0.1 eV were 0.3 off and the worst 1.2."}, "notes": ["Charges from +1 to −1 were calculated, in a supercell of 56 atoms whose images lie 9.9 Å apart. There, at one mean-value k-point, away from Γ, VASP relaxed twelve defect structures with PBEsol, and then, with r²SCAN, the best at each charge that the defect held. A relaxation stops, often at its first step in the second functional, once it is predicted to gain under 4 meV more in the first or 8 meV in the second, and that gain is counted. One that runs out of steps may have up to 50 meV left. The size correction (after Kumagai and Oba) uses a static permittivity of 6.1 to 6.6 by axis.", "Only the nearest neighbours are listed, so longer bonds may be left out.", "The remaining notes are on the crystal's structure and ground state.", "The gap in r²SCAN is typically 20 to 30% too narrow, by our tests."], "caution": "Some of these results are doubtful; see the notes after them.", "structure": {"origin_choice": 2, "cell": {"a": 5.581, "b": 5.983, "c": 5.55}, "sites": [["K", "2a", 0.25, 0.25, 0.0779], ["Na", "4e", 0.25, 0.5208, 0.6255], ["B", "2b", 0.25, 0.75, 0.2041], ["O", "2b", 0.25, 0.75, 0.9558], ["O", "4f", 0.5371, 0.25, 0.6648]], "relaxed_in": "r²SCAN", "starting_structure": "a measured one from the Crystallography Open Database"}, "values": {"host_band_gap_eV": 4.68, "stable_charges": [1, 0], "further_charges_may_be_stable": true, "transition_levels": [{"charges": "+1/0", "above_valence_band_eV": null, "below_conduction_band_eV": null}]}, "ground_state": {"method": "r²SCAN", "program": "our DFT code", "energy_above_hull_meV_per_atom": 0, "magnetic_order": "none"}, "notes_on_the_results": {"notes": ["VASP then ran HSE06 on two of the defect's structures and on the perfect cell, with the atoms held. Those are the states that were stable in r²SCAN or might become so, and the hybrid hasn't tested any other charge. The valence-band top is the perfect cell's highest level, moved by r²SCAN's step from its k-point to the true top, and the gap of 4.7 eV is HSE06's by our DFT code.", "As the Fermi level rises through the gap, the defect's charge goes from +1 to 0. (+1/0) isn't settled: at a charge of 0, the study in r²SCAN, with self-interaction taken out, traps its electron, and the hybrid binds it less than that study does, and by under 0.6 eV if at all, on a structure from that study. It isn't known whether the defect can turn negative.", "Counting from the valence-band top, the study from r²SCAN's energies, in the same gap, has (+1/0) at 4.21 eV. That study's energy at a charge of 0 isn't plain r²SCAN's, whose self-interaction tends to spread a carrier. The trapped electron's energy is taken from its orbital, as calculated in the same structure without that carrier. Not all of that study's levels are settled.", "At a charge of +1, it has 5 O at 1.99 to 2.24 Å, 1 B at 2.58 Å and 1 Na at 2.79 Å, where Na had 5 O at 2.29 to 2.43 Å, 1 B at 2.71 Å and 1 Na at 2.74 Å.", "With self-interaction taken out, the study in r²SCAN traps an electron 0.46 eV from the conduction-band bottom, at a charge of 0. Methods can differ by half an eV or more on such a carrier, even on one structure.", "These further numbers aren't settled. A state at a charge of 0 isn't counted, since a carrier is bound less than in r²SCAN with its self-interaction taken out. If it is counted, then by HSE06's own states, at +1 and 0, (+1/0) lies 0.28 eV inside the conduction band.", "No starting structure put a second electron into the first one's distortion, so a state with two may lie lower than any here, which would deepen its level or add one.", "HSE06 often makes so wide a gap too narrow, by a few tenths of an eV or, in the widest, by over 2 eV, so levels may lie further from one edge or both than is given, and one just inside the true gap may be missed."]}, "run_times": {"this_property": ["Our DFT code, r²SCAN single point (14 atoms, 54 k-points): 7 s on 4 vCPUs (AMD EPYC).", "Our DFT code, HSE06 single point (14 atoms, 36 k-points): 19 s on 16 vCPUs (AMD EPYC).", "Our DFT code, r²SCAN single point with band energies (14 atoms, 108 k-points, bands at 4 k-points): 9 s on 4 vCPUs (AMD EPYC).", "Our DFT code, r²SCAN DFPT Γ-point phonons, permittivity and Born charges with their ground state (14 atoms, 54 k-points, further k-points of its own for the field's response): 24 s on 16 vCPUs (AMD EPYC).", "pydefect, finite-size charge corrections, 15 runs: 1 to 3 s each on 4 vCPUs (AMD EPYC), summing to 30 s.", "Its runs, timed or not, include those on the perfect crystal, and the semilocal search for the defect's structures."]}}